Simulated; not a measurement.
{"formula": "Rb5InPb8", "space_group": "R-3m", "property": "surface energy and band edges", "of": {"face": "(1 0 -1 1)", "terminations": ["Rb, with Pb at 0.42 Å beneath it as cut", "Rb, with Rb at 1.10 Å and Pb at 1.52 Å beneath it as cut"]}, "method": {"name": "r²SCAN on a slab", "program": "dft"}, "notes": ["The slab's two sides differ, so its energy and stress are their means, and any pair of numbers is in the order of the terminations.", "The slab is bare and stoichiometric. A learned potential (PET-OMat) chose its cut.", "The values leave out spin–orbit coupling.", "The remaining notes are on the crystal's structure and ground state.", "Without spin–orbit coupling, the gap in r²SCAN of a compound of Pb, Bi or Po can be far wider than the real one, as it is in PbTe and Bi₂Te₃."], "caution": "Some of these results are doubtful; see the notes after them.", "values": {"mean_surface_energy_J_per_m2": null, "ionisation_energy_eV": null, "electron_affinity_eV": null}, "structure": {"cell": {"a": 7.095, "c": 38.79}, "sites": [["Rb", "3a", 0, 0, 0], ["Rb", "6c", 0, 0, 0.181], ["Rb", "6c", 0, 0, 0.2798], ["In", "3b", 0, 0, 0.5], ["Pb", "6c", 0, 0, 0.3747], ["Pb", "18h", 0.157, 0.843, 0.5645]], "relaxed_in": "r²SCAN", "starting_structure": "a calculated one from the Materials Cloud three-dimensional crystals database, as copied in the data set Massive Atomic Diversity", "slab": {"atoms": 42, "thickness_A": 18.2, "surface_cell": {"a": 7.09, "b": 13.56, "gamma": 105.2}}}, "ground_state": {"method": "r²SCAN", "program": "dft", "energy_above_hull_meV_per_atom": 0, "magnetic_order": "none"}, "notes_on_the_results": {"notes": ["As cut, the slab seems to have an electric field inside, from a polar cut or from charge that passes between its sides, and it wasn't relaxed. Another termination of this face needn't have one. Such a field tilts a slab's levels, and makes its energy depend on its thickness. So its figures are unreliable, and none is given as a value.", "The cut breaks 19.4 Rb–Pb (3.75 to 4.52 Å) and 4.3 Pb–Pb (3.75 Å) bonds per nm², besides 5.4 Rb–Rb (4.24 to 4.59 Å) and 2.2 Rb–In (4.13 Å) contacts, for the two new faces together."], "on_the_method": {"known_error": "None applies, since it gives no value."}}, "run_times": {"this_property": ["The learned potential PET-OMat, first guess at the structure, which DFT may not use (14 atoms): 8 s on 4 vCPUs (AMD EPYC).", "The learned potential PET-OMat, screening and relaxations of candidate slabs, 3 runs (at most 128 atoms): from 64 s (1 face) to 5.0 min (13 faces) on 16 vCPUs, summing to 7.2 min.", "r²SCAN single point, 5 runs: from 17 s (14 atoms, 48 k-points) to 52 s (28 atoms, 16 k-points, cell with vacuum) on 4 vCPUs (AMD EPYC), summing to 3.2 min.", "r²SCAN single point, 18 runs: from 13 s (28 atoms, 12 k-points, cell with vacuum) to 1.9 min (42 atoms, 32 k-points, cell with vacuum) on 16 vCPUs, summing to 12 min.", "r²SCAN relaxation in a fixed cell, 8 runs (cell with vacuum): from 29 s (28 atoms, 8 k-points, 5 steps) to 2.8 min (84 atoms, 4 k-points, 8 steps) on 16 vCPUs (AMD EPYC), summing to 9.6 min.", "r²SCAN single point with band energies, 4 runs (bands at 14 k-points, cell with vacuum): from 55 s (42 atoms, 12 k-points) to 4.5 min (84 atoms, 6 k-points) on 16 vCPUs (AMD EPYC), summing to 8.5 min.", "r²SCAN single point with band energies (14 atoms, 32 k-points, bands at 1 k-point): 11 s on 4 vCPUs (AMD EPYC).", "HSE06 single point (14 atoms, 32 k-points): 19 s on 32 vCPUs (AMD EPYC).", "HSE06 single point, 4 runs (cell with vacuum): from 87 s (28 atoms, 6 k-points) to 6.2 min (56 atoms, 4 k-points) on 16 vCPUs (AMD EPYC), summing to 11 min.", "Together these used 13 vCPU-hours.", "These runs were for 6 cuts of its faces together."]}}